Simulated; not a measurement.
{"formula": "BaYGaS4", "space_group": "P2_1/m", "property": "Seebeck coefficient against doping and temperature", "of": {"carriers": "electrons"}, "method": {"name": "Boltzmann equation at a constant relaxation time, on r²SCAN's bands with spin–orbit coupling and without rVV10", "program": "The DFT code and BoltzTraP2 26.3.1", "known_error": "In our only tests with gaps over 1 eV in r²SCAN, on three oxides and TiCoSb, whose gaps reach 2.2 eV, it fell short of all 14 measured coefficients, typically by a third."}, "notes": ["BoltzTraP2 interpolated the bands from 391 k-points that symmetry leaves distinct, and misses further points near the edges by about 1 meV.", "Each mass is that of one parabolic band with as many electrons and the same conductivity or Seebeck coefficient.", "The values without an axis are for grains of all orientations side by side. In so low a symmetry the axes are the conductivity's principal ones, which are found anew at each doping and temperature.", "While one sign of carrier conducts, the coefficient depends on how the relaxation time changes with energy, and not on its length. The second set of values has scattering in proportion to the density of states, which in doped crystals missed measurements by more, nearly always falling short, and sometimes had the wrong sign.", "The highest power factor is sought among the dopings of 10¹⁷ to 10²¹ per cm³ that give the coefficient the carriers' own sign, and leave the Fermi level within 0.5 eV of the gap.", "Doping only moves the Fermi level in the static crystal's bands, which is crude at 10²¹ per cm³. Phonon drag and polarons are left out, and whether the crystal can be so doped or so heated isn't calculated.", "The remaining notes are on the crystal's structure and ground state.", "The gap in r²SCAN+rVV10 is typically 20 to 30% too narrow, by our tests."], "values": {"net_doping_per_cm3": [1e+18, 1e+19, 1e+20, 1e+21], "seebeck_coefficient_microvolt_per_K": {"300 K": [-441, -248, -88, -19], "600 K": [-530, -334, -152, -38], "900 K": [-583, -385, -196, -55]}, "seebeck_coefficient_with_scattering_by_density_of_states_microvolt_per_K": {"300 K": [-392, -203, -59, -5], "600 K": [-482, -286, -111, -13], "900 K": [-532, -335, -149, -21]}, "seebeck_coefficient_by_axis_microvolt_per_K": {"best conducting": {"300 K": [-440, -246, -87, -20], "600 K": [-529, -332, -150, -40], "900 K": [-581, -384, -195, -57]}, "second": {"300 K": [-439, -246, -86, -23], "600 K": [-528, -331, -149, -43], "900 K": [-580, -383, -195, -60]}, "third": {"300 K": [-446, -253, -92, -13], "600 K": [-538, -341, -158, -28], "900 K": [-589, -392, -201, -43]}}, "conductivity_over_relaxation_time_1e18_per_ohm_m_s": {"300 K": [0.043, 0.43, 4.1, 32], "600 K": [0.041, 0.41, 4.0, 31], "900 K": [0.04, 0.4, 3.9, 30]}, "conductivity_over_relaxation_time_by_axis_1e18_per_ohm_m_s": {"best conducting": {"300 K": [0.053, 0.52, 5.0, 38], "600 K": [0.05, 0.5, 4.8, 37], "900 K": [0.048, 0.48, 4.6, 36]}, "second": {"300 K": [0.047, 0.46, 4.4, 33], "600 K": [0.044, 0.44, 4.2, 33], "900 K": [0.042, 0.42, 4.0, 32]}, "third": {"300 K": [0.029, 0.29, 3.0, 25], "600 K": [0.03, 0.3, 3.0, 24], "900 K": [0.029, 0.29, 2.9, 23]}}, "fermi_level_above_the_conduction_band_bottom_eV": {"300 K": [-0.07, 0.0, 0.11, 0.48], "600 K": [-0.19, -0.07, 0.09, 0.48], "900 K": [-0.33, -0.15, 0.06, 0.46]}, "conductivity_mass_in_electron_masses": {"300 K": [0.66, 0.66, 0.68, 0.88], "600 K": [0.68, 0.68, 0.7, 0.9], "900 K": [0.71, 0.71, 0.73, 0.93]}, "seebeck_mass_in_electron_masses": {"300 K": [0.67, 0.67, 0.67, 0.65], "600 K": [0.67, 0.67, 0.67, 0.64], "900 K": [0.67, 0.67, 0.67, 0.62]}, "highest_power_factor_over_relaxation_time_1e10_W_per_m_K2_s": {"300 K": 3.5, "600 K": 9.3, "900 K": 16}, "doping_at_that_power_factor_per_cm3": {"300 K": 5e+19, "600 K": 1e+20, "900 K": 2e+20}, "seebeck_coefficient_at_that_power_factor_microvolt_per_K": {"300 K": -130, "600 K": -136, "900 K": -146}, "gap_of_these_bands_eV": 2.13}, "structure": {"cell": {"a": 6.471, "b": 6.64, "c": 8.386, "beta": 107.94}, "sites": [["Ba", "2e", 0.2484, 0.25, 0.4388], ["Y", "2e", 0.2754, 0.25, 0.946], ["Ga", "2e", 0.7292, 0.25, 0.8237], ["S", "2e", 0.924, 0.25, 0.644], ["S", "2e", 0.9484, 0.25, 0.0868], ["S", "4f", 0.4895, 0.508, 0.7811]], "relaxed_in": "r²SCAN+rVV10", "starting_structure": "a calculated one from the Alexandria database"}, "ground_state": {"method": "r²SCAN+rVV10", "program": "dft", "energy_above_hull_meV_per_atom": 58, "magnetic_order": "none"}, "notes_on_the_results": {"notes": ["The bands have a gap of 2.13 eV, against a gap of 2.13 eV without spin–orbit coupling.", "Within 0.3 eV of their bottom, the conduction bands have minima at the zone-boundary point k = (0.5, 0, 0) (one valley). Here k is in the reciprocal axes of the conventional cell. Valleys with a barrier of under 15 meV between them count as one."]}, "run_times": {"this_property": ["r²SCAN single point (14 atoms, 30 k-points): 9 s on 4 vCPUs (AMD EPYC).", "r²SCAN single point (14 atoms, 120 k-points): 9 s on 16 vCPUs (AMD EPYC).", "r²SCAN single point with band energies (14 atoms, 30 k-points, bands at 76 k-points): 10 s on 16 vCPUs (AMD EPYC).", "r²SCAN single point with band energies (14 atoms, 30 k-points, bands at 21 k-points): 13 s on 4 vCPUs (AMD EPYC).", "r²SCAN+SOC single point with band energies, 3 runs (14 atoms, 30 k-points): from 27 s (bands at 39 k-points) to 73 s (bands at 152 k-points) on 16 vCPUs (Intel Xeon), summing to 2.7 min.", "BoltzTraP2, band interpolation and Boltzmann transport (14 atoms, 9 bands, 391 irreducible k-points): 4 s on 4 vCPUs (AMD EPYC).", "BoltzTraP2, band interpolation and search for valleys (14 atoms, 9 bands, 391 irreducible k-points): 3 s on 4 vCPUs (AMD EPYC).", "Together these used 50 vCPU-minutes."]}}